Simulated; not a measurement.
{"formula": "Cu2CdSiSe2S2", "space_group": "C2", "property": "core-level binding energy in X-ray photoemission", "of": {"line": "Cd 3d5/2"}, "method": {"name": "HSE06 without the valence electrons' spin–orbit coupling, with a core electron taken out of one atom in a supercell of 48 atoms, and the valence electrons relaxed (ΔSCF)", "program": "dft", "known_error": "In our tests without moments, this calculation in HSE06 put 15 measured lines of elements past Ti too low by 0.4 to 2.8 eV, so only differences between one element's crystals should be set against measurements."}, "notes": ["The hole leaves the supercell charged. The DFT code adds 0.28 eV for its periodic images, with the electrons' permittivity of 7.4 to 7.7 that it gives in r²SCAN.", "Counted from the valence band's top, an energy tells as much of that top as of the atom's charge, and a spectrum that is counted from the Fermi level would lie higher.", "The energies are the calculation's own, with no measured line to set their scale. In the supercell, the DFT code's search for a lower state of the electrons was off. Satellites, vibrations and surfaces are left out.", "The remaining notes are on the crystal's structure and ground state.", "r²SCAN puts Cu's and Ag's filled d levels too high, so such a compound's gap is typically 0.6 to 1.1 eV too narrow, and can close."], "structure": {"cell": {"a": 11.878, "b": 5.59, "c": 5.598, "beta": 117.18}, "sites": [["Cu", "4c", 0.2504, 0, 0.2791], ["Cd", "2a", 0, 0.4972, 0], ["Si", "2b", 0, 0.018, 0.5], ["Se", "4c", 0.1342, 0.7866, 0.8546], ["S", "4c", 0.1269, 0.2277, 0.4059]], "relaxed_in": "r²SCAN", "starting_structure": "a calculated one from the Open Quantum Materials Database"}, "values": {"binding_energy_from_the_valence_band_top_eV": 402.46, "counted_from": "the valence band's top"}, "ground_state": {"method": "r²SCAN", "program": "dft", "energy_above_hull_meV_per_atom": 12, "magnetic_order": "none"}, "notes_on_the_results": {"notes": ["The same calculation in plain r²SCAN gives 405.29 eV. Part of that difference is the core's own, and alike in all of the element's crystals."]}, "run_times": {"this_property": ["HSE06 single point (8 atoms, 48 k-points): 12 s on 16 vCPUs (AMD EPYC).", "r²SCAN DFPT permittivity and Born charges with their ground state (8 atoms, 200 k-points, 8×8×8 k-mesh for the density and further k-points of its own for the field's response): 2.7 min on 16 vCPUs (Intel Xeon).", "pydefect, image-charge correction: 2 s on 4 vCPUs (AMD EPYC).", "HSE06 ΔSCF core-level binding energy from a ground state and a spin-polarised core-hole run (48 atoms, 8 k-points): 32 min on 32 vCPUs (Intel Xeon).", "r²SCAN single point (8 atoms, 48 k-points): 16 s on 4 vCPUs (Intel Xeon).", "r²SCAN ΔSCF core-level binding energy from a ground state and a spin-polarised core-hole run (48 atoms, 8 k-points): 97 s on 16 vCPUs (Intel Xeon).", "Together these used 18 vCPU-hours."]}}